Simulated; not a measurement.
{"formula": "C6H8Br2Cl4N4Pd", "space_group": "C2/c", "property": "orbital make-up of the electronic states", "method": {"name": "r²SCAN+rVV10, with Löwdin's projections of the states", "program": "our DFT code", "known_error": "In our tests on 61 crystals, our DFT code and VASP agreed within 0.05 eV on a centre and 1 point on a share nine times in ten, but another choice of orbitals often changes a share by 10 to 60% of itself, and typically moves a centre by 0.1 eV, or by 0.3 for an early metal's d and 0.7 for a metal's p."}, "notes": ["Our DFT code projects the states on free atoms' orbitals, made orthogonal by Löwdin's method, and our own script averages over energy, so counts and shares are approximate.", "A shell's centre is the mean energy of the middle 80% of its filled states, over all its element's atoms, and its marks are the means around their 10% and 90% points. Its count includes its share of the bonds, so a formally empty shell has one too.", "Energies are from the valence-band top, and states are counted down to −12 eV. A shell may have gaps between its marks, so its centre is a mean and needn't be a level. Weight in a distant band can pull a mark far out, and the centre too.", "The shares of the highest filled and the lowest empty state are means over any states that are degenerate with them. Those within 0.3 eV can differ, since a flatter band nearby can outweigh that state.", "The rest of the states lies in shells that aren't named, such as most elements' outer s, or in no orbital, as between the atoms. Most metals' empty p shells aren't projected on, so their neighbours' counts and shares take in part of that weight.", "These states are calculated without spin–orbit coupling, which would split Br 4p.", "The remaining notes are on the crystal's structure and ground state.", "In a crystal of molecules, the gap in r²SCAN+rVV10 was typically 35 to 45% narrower than by G₀W₀ in our tests."], "caution": "Some of these results are doubtful; see the notes after them.", "structure": {"cell": {"a": 16.209, "b": 7.189, "c": 14.146, "beta": 115.74}, "sites": [["Pd", "4c", 0.25, 0.25, 0], ["C", "8f", 0.0155, 0.1978, 0.5727], ["C", "8f", 0.03, 0.2682, 0.4918], ["C", "8f", 0.1615, 0.2753, 0.6326], ["N", "8f", 0.0989, 0.2039, 0.6589], ["N", "8f", 0.1209, 0.3153, 0.5307], ["H", "8f", 0.0456, 0.1459, 0.9239], ["H", "8f", 0.1131, 0.1599, 0.7335], ["H", "8f", 0.1519, 0.3719, 0.4874], ["H", "8f", 0.2326, 0.2985, 0.684], ["Br", "8f", 0.0505, 0.3028, 0.1478], ["Cl", "8f", 0.1677, 0.0179, 0.8831], ["Cl", "8f", 0.1799, 0.4735, 0.873]], "relaxed_in": "r²SCAN+rVV10", "starting_structure": "a measured one from the Crystallography Open Database"}, "values": {"filled_shells": {"Pd 4d": {"electrons_per_atom": 8.8, "centre_eV": -1.38, "lower_mark_eV": -4.0, "upper_mark_eV": -0.1}, "C 2p": {"electrons_per_atom": 2.5, "centre_eV": -5.73, "lower_mark_eV": -10.2, "upper_mark_eV": -0.8}, "N 2p": {"electrons_per_atom": 3.5, "centre_eV": -6.91, "lower_mark_eV": -11.4, "upper_mark_eV": -2.7}, "H 1s": {"electrons_per_atom": 0.6, "centre_eV": -7.8, "lower_mark_eV": -11.5, "upper_mark_eV": -6.0}, "Br 4p": {"electrons_per_atom": 4.9, "centre_eV": -2.97, "lower_mark_eV": -6.1, "upper_mark_eV": -1.1}, "Cl 3p": {"electrons_per_atom": 5.5, "centre_eV": -2.1, "lower_mark_eV": -3.9, "upper_mark_eV": -0.5}}, "shares_within_0.3_eV_of_the_valence_band_top_percent": {"Pd 4d": 56, "Cl 3p": 38, "C 2p": 2, "Br 4p": 1, "N 2p": 1, "the rest": 1}, "shares_within_0.3_eV_of_the_conduction_band_bottom_percent": {"Cl 3p": 46, "Pd 4d": 44, "C 2p": 1, "Br 4p": 1, "the rest": 7}, "shares_of_the_highest_filled_state_percent": {"Pd 4d": 48, "Cl 3p": 39, "C 2p": 8, "Br 4p": 3, "N 2p": 1, "the rest": 1}, "shares_of_the_lowest_empty_state_percent": {"Pd 4d": 44, "Cl 3p": 44, "C 2p": 2, "Br 4p": 1, "the rest": 8}}, "ground_state": {"method": "r²SCAN+rVV10", "program": "our DFT code", "energy_above_hull_meV_per_atom": 184, "magnetic_order": "none"}, "notes_on_the_results": {"notes": ["What a shell has below the lowest energy that is counted, as in the 2s bands of N, O and F, is left out, so its count can be short. That limit may run through a band here, so the marks and centres of C 2p, N 2p and H 1s may depend on it."]}, "run_times": {"this_property": ["Our DFT code, r²SCAN+rVV10 single point with density of states (50 atoms, 4×4×4 k-mesh, 9×9×9 k-mesh for the density of states): 2.5 min on 16 vCPUs (AMD EPYC)."]}}